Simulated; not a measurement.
{"formula": "Li2CaMoF8", "space_group": "I-4", "property": "electric field gradients and quadrupole couplings", "method": {"name": "r²SCAN+U (U = 2.7 eV on Mo)", "program": "dft", "known_error": "In our tests on 74 crystals, none a known magnet or with a U, 83 quadrupole couplings lay typically 10% from the measured ones, but small ones can be far off, and in four salts with nearly degenerate d orbitals Fe's Mössbauer splittings were mostly 1.6 to 3 times too large."}, "notes": ["The gradients are for atoms at rest. Vzz is the tensor's principal value of largest size. A coupling is the size of eQVzz/h, for the isotope's tabulated quadrupole moment Q (Stone, IAEA, INDC(NDS)-0833, 2021). A site's number counts its element's sites in the structure's order.", "The gradients are those of the magnetic state, whose order, uneven filling of the orbitals or slight distortion can give a site a gradient or an asymmetry that the structure's symmetry forbids. Where it makes a site's atoms differ, the largest is given. An NQR line leaves out the hyperfine field of that order, which would split it.", "The remaining notes are on the crystal's structure and ground state.", "The gap in r²SCAN+U may be too narrow, but a U on Mo or W can also open a gap in a crystal that is really a metal.", "r²SCAN+U can choose the wrong magnetic order, or give one to a crystal that really has none."], "caution": "The crystal's structure or ground state is in some doubt; see the notes after the results.", "values": {"sites": {"Li1": {"Vzz_1e21_V_per_m2": -0.018, "asymmetry": 0.0, "Vzz_axis": "along c", "isotope": "7Li", "quadrupole_coupling_size_MHz": 0.017, "highest_NQR_line_MHz": 0.009}, "Li2": {"Vzz_1e21_V_per_m2": 0.138, "asymmetry": 0.0, "Vzz_axis": "along c", "isotope": "7Li", "quadrupole_coupling_size_MHz": 0.133, "highest_NQR_line_MHz": 0.067}, "Ca": {"Vzz_1e21_V_per_m2": -1.76, "asymmetry": 0.0, "isotope": "43Ca", "quadrupole_coupling_size_MHz": 1.73, "highest_NQR_line_MHz": 0.372}, "Mo": {"Vzz_1e21_V_per_m2": -1.56, "asymmetry": 0.0, "isotope": "95Mo", "quadrupole_coupling_size_MHz": 0.827, "highest_NQR_line_MHz": 0.248}, "F1": {"Vzz_1e21_V_per_m2": 9.29, "asymmetry": 0.18}, "F2": {"Vzz_1e21_V_per_m2": 9.89, "asymmetry": 0.29}}}, "structure": {"cell": {"a": 5.05, "c": 10.415}, "sites": [["Li", "2a", 0, 0, 0], ["Li", "2c", 0, 0.5, 0.25], ["Ca", "2b", 0, 0, 0.5], ["Mo", "2d", 0, 0.5, 0.75], ["F", "8g", 0.1688, 0.269, 0.8974], ["F", "8g", 0.2046, 0.777, 0.334]], "relaxed_in": "r²SCAN+U (U = 2.7 eV on Mo)", "starting_structure": "a calculated one from the Alexandria database"}, "ground_state": {"method": "r²SCAN+U", "program": "dft", "energy_above_hull_meV_per_atom": 31, "magnetic_order": "ferromagnetic", "kind_of_order_is_decided_in_this_method": false}, "notes_on_the_results": {"notes": ["The remaining notes are on the crystal's structure and ground state.", "The magnetic order is undecided, since the lowest states are too close to rank with confidence.", "The gap depends on the order: in r²SCAN+U and on the same k-points, another state, with opposed spins and no net moment, has a gap that is 0.23 eV wider.", "The electrons with a U may settle in several states, and this is the lowest that a search found in this cell."]}, "run_times": {"this_property": ["r²SCAN+U single point with electric field gradients (12 atoms, 288 k-points, spin-polarised): 48 s on 4 vCPUs (Intel Xeon)."]}}